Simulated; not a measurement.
{"formula": "NbGe", "space_group": "P2_12_12_1", "property": "electric field gradients and quadrupole couplings", "method": {"name": "r²SCAN", "program": "dft", "known_error": "In our tests on 74 crystals, 83 quadrupole couplings of various elements lay typically 10% from the measured ones, and within 25% four times in five, though small ones can be far off."}, "notes": ["The gradients are for atoms at rest. Vzz is the tensor's principal value of largest size. A coupling is the size of eQVzz/h, for the isotope's tabulated quadrupole moment Q (Stone, IAEA, INDC(NDS)-0833, 2021). A site's number counts its element's sites in the structure's order."], "caution": "Some of these results are doubtful; see the notes after them.", "structure": {"cell": {"a": 5.097, "b": 5.65, "c": 9.393}, "sites": [["Nb", "4a", 0.1052, 0.1039, 0.221], ["Nb", "4a", 0.1307, 0.3835, 0.5472], ["Ge", "4a", 0.1034, 0.5374, 0.8059], ["Ge", "4a", 0.1532, 0.8895, 0.4684]], "relaxed_in": "r²SCAN", "starting_structure": "a calculated one from the Alexandria database"}, "values": {"sites": {"Nb1": {"Vzz_1e21_V_per_m2": -3.39, "asymmetry": 0.84, "Vzz_axis": "at 36° to its shortest bond (to Ge)", "isotope": "93Nb", "quadrupole_coupling_size_MHz": 26.2, "highest_NQR_line_MHz": 4.11}, "Nb2": {"Vzz_1e21_V_per_m2": 7.43, "asymmetry": 0.49, "Vzz_axis": "at 65° to its shortest bond (to Ge)", "isotope": "93Nb", "quadrupole_coupling_size_MHz": 57.5, "highest_NQR_line_MHz": 9.4}, "Ge1": {"Vzz_1e21_V_per_m2": 10.5, "asymmetry": 0.35, "isotope": "73Ge", "quadrupole_coupling_size_MHz": 49.9, "highest_NQR_line_MHz": 8.23}, "Ge2": {"Vzz_1e21_V_per_m2": 12.5, "asymmetry": 0.66, "isotope": "73Ge", "quadrupole_coupling_size_MHz": 59.1, "highest_NQR_line_MHz": 9.49}}}, "ground_state": {"method": "r²SCAN", "program": "dft", "energy_above_hull_meV_per_atom": 73, "magnetic_order": "none"}, "notes_on_the_results": {"notes": ["By Löwdin's projections, Nb1's d orbitals hold 4.40 electrons, and dxy + dx²−y² − (dxz + dyz)/2 − dz² is −0.09, with z along the axis of Vzz; Nb2's d orbitals hold 4.35 electrons, and dxy + dx²−y² − (dxz + dyz)/2 − dz² is +0.13, with z along the axis of Vzz. These counts move charge from anions to cations, so they compare only between sites with like neighbours, and to about 0.03 electron. A positive imbalance makes Vzz more positive, but uneven p orbitals, which aren't counted, often outweigh it.", "At Ge1 and Ge2, a coarser mesh of k-points may change the gradient by up to a quarter, or by 0.04 × 10²¹ V/m² where it is small.", "Where the asymmetry is near 1, Vzz's sign and axis say little."]}, "run_times": {"this_property": ["r²SCAN single point with electric field gradients, 2 runs (16 atoms): 19 s (336 k-points) and 49 s (720 k-points) on 16 vCPUs.", "r²SCAN single point (16 atoms, 336 k-points): 22 s on 16 vCPUs (AMD EPYC).", "Together these used 24 vCPU-minutes."]}}